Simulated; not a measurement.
{"formula": "AgCuInF6", "space_group": "C2/c", "property": "relaxed structure and formation energy", "method": {"name": "r²SCAN", "program": "dft", "known_error": "On oxides and halides in our tests, it missed measured formation enthalpies by 0.07 eV per atom and volumes by 1% on average. Its competing phases and elements may have used any of our builds. Put on one zero, their energies agreed within 0.13 meV per atom in nine of ten, but about one magnetic run in fifty ended in another state."}, "notes": ["A learned potential took the relaxation's first steps, and DFT finished it. No distortion of lower symmetry was looked for, except any that an order of spins or orbitals brings, so the crystal may be unstable against one.", "The hull is built from a list of measured and predicted phases of these elements, in the same method. Most of those were relaxed by a learned potential and then loosely by DFT, which in a few left the potential's cell as it was.", "In our tests the cohesive energies of 22 transition metals missed by 0.4 eV per atom on average, and a compound carries its elements' errors in proportion.", "A label such as F1 counts that element's sites, in the structure's order.", "The formation energy is relative to fcc Ag, fcc Cu, tetragonal In and F₂ molecules.", "Our list of phases has no other structure of this formula, so none was compared.", "r²SCAN can choose the wrong magnetic order, or give one to a crystal that really has none."], "caution": "Some of these results are doubtful; see the notes after them.", "structure": {"cell": {"a": 5.674, "b": 9.243, "c": 10.074, "beta": 91.24}, "sites": [["Ag", "4a", 0, 0, 0], ["Cu", "4e", 0, 0.3323, 0.25], ["In", "4e", 0, 0.6704, 0.25], ["F", "8f", 0.1309, 0.4891, 0.3553], ["F", "8f", 0.1669, 0.1817, 0.8705], ["F", "8f", 0.1756, 0.1869, 0.3488]], "relaxed_in": "r²SCAN", "before_relaxation": {"source": "a calculated one from the Alexandria database", "space_group": "P-31c", "cell": {"a": 5.568, "c": 10.097}, "sites": [["Ag", "2b", 0, 0, 0], ["Cu", "2c", "1/3", "2/3", 0.25], ["In", "2d", "2/3", "1/3", 0.25], ["F", "12i", 0.0064, 0.3653, 0.1404]]}}, "values": {"formation_energy_eV_per_atom": -2.078, "energy_above_hull_meV_per_atom": 49, "cohesive_energy_eV_per_atom": 3.68, "band_gap_eV": 0.94, "gap_is_direct": false, "least_direct_gap_eV": 1.02, "density_g_per_cm3": 5.03, "volume_Å3_per_atom": 14.67, "magnetic_order": "antiferromagnetic", "kind_of_order_is_decided_in_this_method": false, "net_moment_μB_per_formula_unit": 0.0, "dimensions_of_bonding": 3, "is_polar": false, "nearest_neighbours_Å": {"Cu–F": 1.93, "In–F": 2.05, "Ag–F": 2.34}, "neighbours": {"Ag": "6 F (2 at 2.34, 2 at 2.52 and 2 at 2.53 Å) [AgF₆ octahedron]", "Cu": "6 F (2 at 1.93, 2 at 1.94 and 2 at 2.27 Å) [CuF₆ octahedron, uneven bonds, angles 79 to 96°]", "In": "6 F (2 at 2.05, 2 at 2.11 and 2 at 2.12 Å) [InF₆ octahedron, angles 75 to 97°]", "F1": "1 Cu at 1.93 Å, 1 In at 2.11 Å (Cu–F–In 101°) and 1 Ag at 2.53 Å", "F2": "1 In at 2.05 Å, 1 Cu at 2.27 Å and 1 Ag at 2.34 Å", "F3": "1 Cu at 1.94 Å, 1 In at 2.12 Å (Cu–F–In 105°) and 1 Ag at 2.52 Å"}, "shortest_distances_of_other_pairs_Å": {"Cu–In": 3.12, "Ag–In": 3.95, "Ag–Cu": 3.97}, "lowest_mixture_of_other_formulas": [{"formula": "Ag2InF5", "space_group": "Pnma", "share_of_atoms": 0.444, "formation_energy_eV_per_atom": -2.009, "structure_is_from": "Alexandria"}, {"formula": "CuF2", "space_group": "P2_1/c", "share_of_atoms": 0.333, "formation_energy_eV_per_atom": -1.833, "structure_is_from": "the Materials Project"}, {"formula": "InF3", "space_group": "R-3c", "share_of_atoms": 0.222, "formation_energy_eV_per_atom": -2.804, "structure_is_from": "the Materials Project"}], "energy_above_that_mixture_meV_per_atom": 49}, "notes_on_the_results": {"notes": ["The crystal's relaxation began in space group P-31c with 18 atoms in the primitive cell, and didn't keep that symmetry.", "Through its 6 F, Ag shares corners with 6 Cu and 6 In. Through its 6 F, Cu shares edges with 3 In, and corners with 6 Ag. Through its 6 F, In shares edges with 3 Cu, and corners with 6 Ag.", "The magnetic order is undecided, since the lowest states are too close to rank with confidence.", "The gap depends on the order: in r²SCAN and on the same k-points, another state, with a net moment of 1.0 μB per formula unit, has a gap that is 0.08 eV narrower.", "Against the structure on which the magnetic orders were first compared, the lowest one's relaxation strains the crystal by up to 3.9% and shifts atoms by up to 0.16 Å.", "The band gap is indirect, from Γ to the zone-boundary point k = (0, 1, 0.5). The least direct gap lies at a point near k = (0.17, 0, 0.24). Here k is in the reciprocal axes of the conventional cell.", "Without a U, the gap in r²SCAN of a compound with moments on an open d shell can be several times too narrow."]}, "run_times": {"relaxation_and_ground_state": ["The learned potential PET-MAD, first guess at the structure, which DFT may not use (18 atoms): 11 s on 4 vCPUs (AMD EPYC).", "r²SCAN single point, 3 runs (18 atoms): from 13 s (48 k-points, spin-polarised) to 13 s (75 k-points, spin-polarised, light settings) on 4 vCPUs (AMD EPYC), summing to 39 s.", "r²SCAN single point, 21 runs (spin-polarised): from 8 s (18 atoms, 144 k-points, light settings) to 60 s (36 atoms, 96 k-points) on 16 vCPUs (AMD EPYC), summing to 9.0 min.", "r²SCAN relaxation, 5 runs (spin-polarised): from 22 s (18 atoms, 196 k-points, 5 steps) to 74 s (36 atoms, 45 k-points, 10 steps) on 16 vCPUs (AMD EPYC), summing to 3.8 min.", "r²SCAN single point (18 atoms, 144 k-points, spin-polarised, light settings): 32 s on 16 vCPUs (AMD EPYC).", "r²SCAN single point with band energies, 2 runs (18 atoms, 168 k-points, spin-polarised): 33 s (bands at 30 k-points) and 73 s (bands at 150 k-points) on 16 vCPUs (AMD EPYC).", "Together these used 4.1 vCPU-hours."]}}